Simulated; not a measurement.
{"formula": "Bi2Ge3O9", "space_group": "P6_3/m", "property": "the elastic constants, and the bulk, shear and Young's moduli, in a hybrid", "method": {"name": "small strains in a hybrid, starting from the crystal as relaxed in HSEsol", "program": "dft", "run_in": "HSEsol", "as_run": ["The DFT code strained the relaxed crystal in HSEsol. Its stresses are corrected for a coarse k-mesh by runs of r²SCAN."], "in_general": "The crystal is strained slightly along each independent direction, in the hybrid that relaxed it and its own magnetic order. Each cell's atoms are relaxed on a coarse k-mesh, and r²SCAN's change of stress on a fine one corrects for that, except in a magnetic or correlated insulator, or where a strain nearly closes r²SCAN's gap. The moduli are Hill's means at 0 K. The DFT code relaxes the crystal and each strained cell's atoms, and gives the stresses. Our own scripts combine them and fit the constants."}, "notes": ["The DFT code strained the relaxed crystal in HSEsol. Its stresses are corrected for a coarse k-mesh by runs of r²SCAN."], "values": {"bulk_modulus_in_GPa": 49, "shear_modulus_in_GPa": 36, "Young's_modulus_in_GPa": 86}, "structure": {"cell": {"a": 6.943, "c": 9.86}, "sites": [["Bi", "4f", "1/3", "2/3", 0.0256], ["Ge", "6h", 0.2921, 0.0741, 0.25], ["O", "6h", 0.0657, 0.8, 0.25], ["O", "12i", 0.0794, 0.6501, 0.6032]], "relaxed_in": "HSEsol", "starting_structure": "a measured one from the Crystallography Open Database"}, "notes_on_the_results": {"notes": ["Elastic constants in GPa (atoms relaxed under strains of about 1%, x along a and y in the plane of a and b): C₁₁ = 111, C₁₂ = 14.7, C₁₃ = 28.2, C₃₃ = 75.4, C₄₄ = 30.2.", "A polycrystal, by Hill's mean: bulk modulus 48.5 GPa, shear modulus 35.7 GPa, Young's modulus 85.9 GPa, Poisson's ratio 0.20.", "Held at the hybrid's lattice and not its own, and with its atoms relaxed, r²SCAN gives a bulk modulus of 58.9 GPa and a shear modulus of 36.5 GPa."]}, "run_times": {"this_calculation": ["r²SCAN relaxation in a fixed cell for the elastic constants, 5 runs (28 atoms, 75 k-points): from 11 s (5 steps) to 45 s (6 steps) on 16 vCPUs, summing to 2.4 min.", "HSEsol relaxation in a fixed cell for the elastic constants, 4 runs (28 atoms, 2×2×2 k-mesh): from 79 s (4 steps) to 6.1 min (6 steps) on 16 vCPUs (AMD EPYC), summing to 15 min.", "r²SCAN single point for the elastic constants, 6 runs (28 atoms): from 7 s (2×2×2 k-mesh) to 12 s (75 k-points) on 4 vCPUs (AMD EPYC), summing to 57 s.", "r²SCAN single point for the elastic constants, 2 runs (28 atoms, 75 k-points): 7 to 16 s each on 16 vCPUs.", "Together these used 4.7 vCPU-hours."]}}